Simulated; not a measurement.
{"material": "amorphous La₀.₇Ca₀.₃O₁.₃₅ on 4H-SiC", "family": "amorphous insulators on GaN and silicon carbide", "design": {"channel": "4H-SiC", "host": "La", "guest": "Ca", "share": 0.3, "nitrogen": 0}, "what": "one periodic stack of amorphous La₀.₇Ca₀.₃O₁.₃₅ and 4H-SiC(0001), with two interfaces", "formula": "Ca11La26C120H24O62Si120", "method": "Quenched from the melt with the learned potential PET-MAD, and partly relaxed in r²SCAN with the channel's inner planes held. The barriers use this stack's line-up, HSE06 edges for the channel, and dielectric-dependent PBE0 edges for the vibrating glass. The channel is two mirrored halves, whose backs are capped with hydrogen and face each other across a gap.", "check_against_measurements": {"summary": "Barriers for holes were compared with 18 photoemission values from three groups, mostly of simple oxides on GaN. A change of insulator within one group's values was 0.63 eV off, against 1.03 eV for predicting no change, but among the metal oxides alone it was hardly better than predicting no change. Barriers for electrons failed the same check (1.6 eV off, no better than no change), and oxynitrides, the interface's own dipole and the other properties are unchecked.", "properties": {"barrier for holes": {"bar": "missed, with an error in a change of 0.63 eV, where 0.5 was allowed and predicting no change gives 1.03", "least_change_taken_as_resolved": "0.65 eV"}}, "failed": {"barrier for electrons": "an error in a change of 1.63 eV, against a bar of 0.50 and 1.60 for predicting no change"}}, "known_limit": "Against 12 measured cases on GaN and SiC, ten of this method's conduction edges were within about 0.8 eV, as often high as low. MgO's was about 3 eV too low, and that of an oxide of Al and Ti 1.5 eV too high. So a change in the barrier for electrons between insulators was no better than predicting none.", "caveats": ["By our own rule, a cell is partly crystallised if its cations' strongest Bragg peak is over half a perfect crystal's. Glassy ones have 0.15 to 0.4 of it, and some lie between.", "The hybrid's gaps of these glasses can miss those of real films by about 2 eV either way. Silica's is 9.9 eV against a measured 8.9 (Afanas'ev and Stesmans, 2000), and MgO's barriers on GaN are 2.3 eV for holes and 0.1 for electrons, against a measured 1.2 and 2.8 (Supardan and colleagues, 2019)."], "quench_ps": 13.8, "partly_crystallised": false, "strongest_bragg_peak_of_the_cations": 0.371, "barriers_ev": {"electrons": 0.576, "holes": 1.224}, "r2scan_gap_at_one_k_point_ev": 0.913, "largest_force_left_ev_angstrom": 0.177, "structure_from_learned_potential": {"lattice_angstrom": [[9.228, 5.328, 0.0], [-9.228, 5.328, 0.0], [0.0, 0.0, 48.416]], "sites_fractional": [["Si", 0.9991, 0.497, 0.567], ["Si", 0.1665, 0.8334, 0.5676], ["Si", 0.0026, 0.003, 0.5674], ["Si", 0.1667, 0.3342, 0.5677], ["Si", 0.3348, 0.67, 0.5639], ["Si", 0.3334, 0.1721, 0.5663], ["Si", 0.503, 0.5011, 0.5578], ["Si", 0.6649, 0.8361, 0.5666], ["Si", 0.4981, 0.0025, 0.5664], ["Si", 0.6688, 0.3327, 0.5664], ["Si", 0.8359, 0.6618, 0.5666], ["Si", 0.8312, 0.1637, 0.5668], ["C", 0.1651, 0.6659, 0.5532], ["C", 0.3313, 0.0022, 0.5534], ["C", 0.1672, 0.17, 0.5531], ["C", 0.3344, 0.5007, 0.553], ["C", 0.5005, 0.8361, 0.5525], ["C", 0.5026, 0.3345, 0.5521], ["C", 0.6697, 0.6693, 0.5533], ["C", 0.8329, 0.9987, 0.5531], ["C", 0.6662, 0.1662, 0.5529], ["C", 0.8345, 0.498, 0.5526], ["C", 0.9998, 0.8325, 0.5538], ["C", 0.0004, 0.3319, 0.5536], ["Si", 0.1663, 0.6668, 0.5142], ["Si", 0.3323, 0.0001, 0.5145], ["Si", 0.1658, 0.1667, 0.5145], ["Si", 0.3324, 0.4998, 0.5133], ["Si", 0.5001, 0.8344, 0.5139], ["Si", 0.5004, 0.3325, 0.5131], ["Si", 0.6685, 0.6683, 0.5135], ["Si", 0.8334, 0.0002, 0.5145], ["Si", 0.6669, 0.1666, 0.5143], ["Si", 0.8342, 0.4995, 0.5142], ["Si", 0.0005, 0.8333, 0.5147], ["Si", 0.9995, 0.3324, 0.5146], ["C", 0.1667, 0.5, 0.5011], ["C", 0.3333, 0.8333, 0.5011], ["C", 0.1667, 1.0, 0.5011], ["C", 0.3333, 0.3333, 0.5011], ["C", 0.5, 0.6667, 0.5011], ["C", 0.5, 0.1667, 0.5011], ["C", 0.6667, 0.5, 0.5011], ["C", 0.8333, 0.8333, 0.5011], ["C", 0.6667, 1.0, 0.5011], ["C", 0.8333, 0.3333, 0.5011], ["C", 0.0, 0.6667, 0.5011], ["C", 0.0, 0.1667, 0.5011], ["Si", 0.1667, 0.5, 0.462], ["Si", 0.3333, 0.8333, 0.462], ["Si", 0.1667, 1.0, 0.462], ["Si", 0.3333, 0.3333, 0.462], ["Si", 0.5, 0.6667, 0.462], ["Si", 0.5, 0.1667, 0.462], ["Si", 0.6667, 0.5, 0.462], ["Si", 0.8333, 0.8333, 0.462], ["Si", 0.6667, 1.0, 0.462], ["Si", 0.8333, 0.3333, 0.462], ["Si", 0.0, 0.6667, 0.462], ["Si", 0.0, 0.1667, 0.462], ["C", 0.1667, 0.6667, 0.449], ["C", 0.3333, 0.0, 0.449], ["C", 0.1667, 0.1667, 0.449], ["C", 0.3333, 0.5, 0.449], ["C", 0.5, 0.8333, 0.449], ["C", 0.5, 0.3333, 0.449], ["C", 0.6667, 0.6667, 0.449], ["C", 0.8333, 0.0, 0.449], ["C", 0.6667, 0.1667, 0.449], ["C", 0.8333, 0.5, 0.449], ["C", 0.0, 0.8333, 0.449], ["C", 0.0, 0.3333, 0.449], ["Si", 0.1667, 0.6667, 0.41], ["Si", 0.3333, 0.0, 0.41], ["Si", 0.1667, 0.1667, 0.41], ["Si", 0.3333, 0.5, 0.41], ["Si", 0.5, 0.8333, 0.41], ["Si", 0.5, 0.3333, 0.41], ["Si", 0.6667, 0.6667, 0.41], ["Si", 0.8333, 0.0, 0.41], ["Si", 0.6667, 0.1667, 0.41], ["Si", 0.8333, 0.5, 0.41], ["Si", 0.0, 0.8333, 0.41], ["Si", 0.0, 0.3333, 0.41], ["C", 1.0, 0.5, 0.3971], ["C", 0.1667, 0.8333, 0.3971], ["C", 0.0, 0.0, 0.3971], ["C", 0.1667, 0.3333, 0.3971], ["C", 0.3333, 0.6667, 0.3971], ["C", 0.3333, 0.1667, 0.3971], ["C", 0.5, 0.5, 0.3971], ["C", 0.6667, 0.8333, 0.3971], ["C", 0.5, 1.0, 0.3971], ["C", 0.6667, 0.3333, 0.3971], ["C", 0.8333, 0.6667, 0.3971], ["C", 0.8333, 0.1667, 0.3971], ["Si", 1.0, 0.5, 0.358], ["Si", 0.1667, 0.8333, 0.358], ["Si", 0.0, 0.0, 0.358], ["Si", 0.1667, 0.3333, 0.358], ["Si", 0.3333, 0.6667, 0.358], ["Si", 0.3333, 0.1667, 0.358], ["Si", 0.5, 0.5, 0.358], ["Si", 0.6667, 0.8333, 0.358], ["Si", 0.5, 1.0, 0.358], ["Si", 0.6667, 0.3333, 0.358], ["Si", 0.8333, 0.6667, 0.358], ["Si", 0.8333, 0.1667, 0.358], ["C", 0.1667, 0.6667, 0.345], ["C", 0.3333, 0.0, 0.345], ["C", 0.1667, 0.1667, 0.345], ["C", 0.3333, 0.5, 0.345], ["C", 0.5, 0.8333, 0.345], ["C", 0.5, 0.3333, 0.345], ["C", 0.6667, 0.6667, 0.345], ["C", 0.8333, 0.0, 0.345], ["C", 0.6667, 0.1667, 0.345], ["C", 0.8333, 0.5, 0.345], ["C", 0.0, 0.8333, 0.345], ["C", 0.0, 0.3333, 0.345], ["H", 0.1667, 0.6667, 0.3229], ["H", 0.3333, 0.0, 0.3229], ["H", 0.1667, 0.1667, 0.3229], ["H", 0.3333, 0.5, 0.3229], ["H", 0.5, 0.8333, 0.3229], ["H", 0.5, 0.3333, 0.3229], ["H", 0.6667, 0.6667, 0.3229], ["H", 0.8333, 0.0, 0.3229], ["H", 0.6667, 0.1667, 0.3229], ["H", 0.8333, 0.5, 0.3229], ["H", 0.0, 0.8333, 0.3229], ["H", 0.0, 0.3333, 0.3229], ["Si", 0.0011, 0.5138, 0.9996], ["Si", 0.1716, 0.8377, 0.0061], ["Si", 0.0036, 0.005, 0.9983], ["Si", 0.1648, 0.3402, 0.9983], ["Si", 0.3304, 0.6676, 0.9985], ["Si", 0.3384, 0.1721, 0.9995], ["Si", 0.4966, 0.4992, 0.9984], ["Si", 0.667, 0.8342, 0.9992], ["Si", 0.5002, 0.0028, 0.9991], ["Si", 0.67, 0.3382, 0.9986], ["Si", 0.8315, 0.6693, 0.9997], ["Si", 0.8332, 0.169, 0.9982], ["C", 0.1687, 0.6693, 0.0145], ["C", 0.3374, 0.0062, 0.0139], ["C", 0.168, 0.1716, 0.0116], ["C", 0.3321, 0.5021, 0.0122], ["C", 0.4999, 0.835, 0.012], ["C", 0.5029, 0.3369, 0.0127], ["C", 0.6648, 0.6675, 0.0124], ["C", 0.8357, 0.0026, 0.0117], ["C", 0.6676, 0.1691, 0.0121], ["C", 0.8331, 0.505, 0.013], ["C", 0.0004, 0.8371, 0.0127], ["C", 0.998, 0.3399, 0.0116], ["Si", 0.1671, 0.6664, 0.0529], ["Si", 0.3345, 0.0013, 0.0527], ["Si", 0.1668, 0.1679, 0.0513], ["Si", 0.3332, 0.5002, 0.0513], ["Si", 0.5001, 0.8334, 0.0514], ["Si", 0.5007, 0.3343, 0.0516], ["Si", 0.6658, 0.6662, 0.0516], ["Si", 0.8339, 0.0007, 0.0513], ["Si", 0.6671, 0.1671, 0.0514], ["Si", 0.8327, 0.5004, 0.0519], ["Si", 0.9998, 0.8341, 0.0523], ["Si", 0.9994, 0.3345, 0.0512], ["C", 0.1667, 0.5, 0.0649], ["C", 0.3333, 0.8333, 0.0649], ["C", 0.1667, 1.0, 0.0649], ["C", 0.3333, 0.3333, 0.0649], ["C", 0.5, 0.6667, 0.0649], ["C", 0.5, 0.1667, 0.0649], ["C", 0.6667, 0.5, 0.0649], ["C", 0.8333, 0.8333, 0.0649], ["C", 0.6667, 1.0, 0.0649], ["C", 0.8333, 0.3333, 0.0649], ["C", 0.0, 0.6667, 0.0649], ["C", 0.0, 0.1667, 0.0649], ["Si", 0.1667, 0.5, 0.104], ["Si", 0.3333, 0.8333, 0.104], ["Si", 0.1667, 1.0, 0.104], ["Si", 0.3333, 0.3333, 0.104], ["Si", 0.5, 0.6667, 0.104], ["Si", 0.5, 0.1667, 0.104], ["Si", 0.6667, 0.5, 0.104], ["Si", 0.8333, 0.8333, 0.104], ["Si", 0.6667, 1.0, 0.104], ["Si", 0.8333, 0.3333, 0.104], ["Si", 0.0, 0.6667, 0.104], ["Si", 0.0, 0.1667, 0.104], ["C", 0.1667, 0.6667, 0.117], ["C", 0.3333, 0.0, 0.117], ["C", 0.1667, 0.1667, 0.117], ["C", 0.3333, 0.5, 0.117], ["C", 0.5, 0.8333, 0.117], ["C", 0.5, 0.3333, 0.117], ["C", 0.6667, 0.6667, 0.117], ["C", 0.8333, 0.0, 0.117], ["C", 0.6667, 0.1667, 0.117], ["C", 0.8333, 0.5, 0.117], ["C", 0.0, 0.8333, 0.117], ["C", 0.0, 0.3333, 0.117], ["Si", 0.1667, 0.6667, 0.156], ["Si", 0.3333, 0.0, 0.156], ["Si", 0.1667, 0.1667, 0.156], ["Si", 0.3333, 0.5, 0.156], ["Si", 0.5, 0.8333, 0.156], ["Si", 0.5, 0.3333, 0.156], ["Si", 0.6667, 0.6667, 0.156], ["Si", 0.8333, 0.0, 0.156], ["Si", 0.6667, 0.1667, 0.156], ["Si", 0.8333, 0.5, 0.156], ["Si", 0.0, 0.8333, 0.156], ["Si", 0.0, 0.3333, 0.156], ["C", 1.0, 0.5, 0.1689], ["C", 0.1667, 0.8333, 0.1689], ["C", 0.0, 0.0, 0.1689], ["C", 0.1667, 0.3333, 0.1689], ["C", 0.3333, 0.6667, 0.1689], ["C", 0.3333, 0.1667, 0.1689], ["C", 0.5, 0.5, 0.1689], ["C", 0.6667, 0.8333, 0.1689], ["C", 0.5, 1.0, 0.1689], ["C", 0.6667, 0.3333, 0.1689], ["C", 0.8333, 0.6667, 0.1689], ["C", 0.8333, 0.1667, 0.1689], ["Si", 1.0, 0.5, 0.208], ["Si", 0.1667, 0.8333, 0.208], ["Si", 0.0, 0.0, 0.208], ["Si", 0.1667, 0.3333, 0.208], ["Si", 0.3333, 0.6667, 0.208], ["Si", 0.3333, 0.1667, 0.208], ["Si", 0.5, 0.5, 0.208], ["Si", 0.6667, 0.8333, 0.208], ["Si", 0.5, 1.0, 0.208], ["Si", 0.6667, 0.3333, 0.208], ["Si", 0.8333, 0.6667, 0.208], ["Si", 0.8333, 0.1667, 0.208], ["C", 0.1667, 0.6667, 0.221], ["C", 0.3333, 0.0, 0.221], ["C", 0.1667, 0.1667, 0.221], ["C", 0.3333, 0.5, 0.221], ["C", 0.5, 0.8333, 0.221], ["C", 0.5, 0.3333, 0.221], ["C", 0.6667, 0.6667, 0.221], ["C", 0.8333, 0.0, 0.221], ["C", 0.6667, 0.1667, 0.221], ["C", 0.8333, 0.5, 0.221], ["C", 0.0, 0.8333, 0.221], ["C", 0.0, 0.3333, 0.221], ["H", 0.1667, 0.6667, 0.2431], ["H", 0.3333, 0.0, 0.2431], ["H", 0.1667, 0.1667, 0.2431], ["H", 0.3333, 0.5, 0.2431], ["H", 0.5, 0.8333, 0.2431], ["H", 0.5, 0.3333, 0.2431], ["H", 0.6667, 0.6667, 0.2431], ["H", 0.8333, 0.0, 0.2431], ["H", 0.6667, 0.1667, 0.2431], ["H", 0.8333, 0.5, 0.2431], ["H", 0.0, 0.8333, 0.2431], ["H", 0.0, 0.3333, 0.2431], ["Ca", 0.1999, 0.1989, 0.9396], ["La", 0.4642, 0.272, 0.689], ["O", 0.6053, 0.4865, 0.657], ["O", 0.4635, 0.463, 0.8031], ["O", 0.6685, 0.832, 0.9654], ["O", 0.3668, 0.6819, 0.7137], ["O", 0.8255, 0.6451, 0.5997], ["Ca", 0.622, 0.3797, 0.8087], ["O", 0.0128, 0.9989, 0.9638], ["O", 0.7953, 0.1443, 0.7596], ["O", 0.5253, 0.8431, 0.8256], ["O", 0.4878, 0.0023, 0.9657], ["O", 0.9763, 0.4387, 0.8892], ["O", 0.7759, 0.8771, 0.6613], ["O", 0.0583, 0.7629, 0.7455], ["O", 0.6632, 0.3332, 0.5993], ["O", 0.0066, 0.4634, 0.7262], ["O", 0.6787, 0.6651, 0.7257], ["La", 0.573, 0.6647, 0.6822], ["Ca", 0.7503, 0.0422, 0.8093], ["O", 0.4068, 0.2536, 0.7606], ["La", 0.9748, 0.3757, 0.7775], ["La", 0.0048, 0.2589, 0.8646], ["O", 0.681, 0.3442, 0.9651], ["O", 0.6597, 0.992, 0.7076], ["Ca", 0.3176, 0.0241, 0.6267], ["O", 0.3111, 0.6662, 0.9656], ["La", 0.9819, 0.3754, 0.9367], ["O", 0.0539, 0.5274, 0.6563], ["O", 0.1746, 0.0034, 0.7973], ["O", 0.7909, 0.0606, 0.856], ["O", 0.3706, 0.0628, 0.7138], ["La", 0.0774, 0.8229, 0.9455], ["La", 0.8441, 0.565, 0.7305], ["La", 0.9669, 0.7453, 0.8042], ["O", 0.1865, 0.1972, 0.8519], ["O", 0.3527, 0.5577, 0.6532], ["O", 0.6612, 0.4304, 0.9042], ["O", 0.3477, 0.1676, 0.9664], ["Ca", 0.4272, 0.9024, 0.6988], ["Ca", 0.3518, 0.3592, 0.631], ["O", 0.4008, 0.8907, 0.6523], ["O", 0.1833, 0.358, 0.6008], ["La", 0.1764, 0.9909, 0.8726], ["La", 0.6462, 0.004, 0.6349], ["La", 0.8186, 0.9916, 0.9298], ["La", 0.1914, 0.4655, 0.6933], ["La", 0.6613, 0.6034, 0.9318], ["O", 0.3872, 0.4209, 0.7056], ["La", 0.8258, 0.2275, 0.7002], ["La", 0.8703, 0.5757, 0.8756], ["Ca", 0.9924, 0.3083, 0.6298], ["O", 0.2434, 0.0212, 0.918], ["La", 0.2301, 0.683, 0.7541], ["O", 0.6137, 0.7815, 0.9066], ["Ca", 0.6123, 0.6848, 0.8204], ["O", 0.7612, 0.5842, 0.8321], ["O", 0.4919, 0.9967, 0.5994], ["O", 0.391, 0.0012, 0.86], ["O", 0.0006, 0.4957, 0.6004], ["O", 0.7761, 0.4479, 0.7716], ["La", 0.4465, 0.4817, 0.7532], ["O", 0.2696, 0.156, 0.6581], ["La", 0.797, 0.4644, 0.6351], ["O", 0.381, 0.9236, 0.7635], ["O", 0.7795, 0.8448, 0.7895], ["O", 0.8238, 0.1559, 0.6], ["Ca", 0.0315, 0.047, 0.6775], ["O", 0.9308, 0.7636, 0.9082], ["O", 0.6418, 0.0616, 0.9146], ["O", 0.0593, 0.7822, 0.8476], ["O", 0.5829, 0.145, 0.8032], ["O", 0.8426, 0.6853, 0.9661], ["O", 0.0098, 0.5501, 0.9664], ["O", 0.6834, 0.3289, 0.7132], ["O", 0.7485, 0.2366, 0.6542], ["La", 0.2241, 0.2475, 0.8067], ["O", 0.1529, 0.3423, 0.9647], ["La", 0.531, 0.1883, 0.9322], ["La", 0.1969, 0.0164, 0.7473], ["O", 0.3491, 0.2004, 0.5988], ["O", 0.0032, 0.023, 0.7234], ["O", 0.8357, 0.1654, 0.9643], ["La", 0.3657, 0.9289, 0.8143], ["Ca", 0.8365, 0.8278, 0.6218], ["Ca", 0.4846, 0.8236, 0.9418], ["O", 0.6554, 0.8313, 0.5998], ["O", 0.2185, 0.4382, 0.7642], ["O", 0.0085, 0.0081, 0.6003], ["O", 0.1717, 0.8262, 0.6009], ["La", 0.2409, 0.668, 0.6285], ["O", 0.0206, 0.1907, 0.9108], ["O", 0.4918, 0.4922, 0.9649], ["O", 0.0206, 0.2418, 0.6728], ["La", 0.5758, 0.1618, 0.7549], ["La", 0.5679, 0.9306, 0.8735], ["La", 0.7812, 0.9193, 0.7433], ["O", 0.1038, 0.6325, 0.795], ["O", 0.0013, 0.248, 0.8127]]}, "structure_after_r2scan": {"lattice_angstrom": [[9.228, 5.328, 0.0], [-9.228, 5.328, 0.0], [0.0, 0.0, 48.416]], "sites_fractional": [["Si", 0.9954, 0.4912, 0.5676], ["Si", 0.1654, 0.8325, 0.5681], ["Si", 0.0006, 0.0009, 0.5681], ["Si", 0.1663, 0.3323, 0.5679], ["Si", 0.3348, 0.6687, 0.5577], ["Si", 0.3312, 0.1682, 0.5663], ["Si", 0.5041, 0.4995, 0.558], ["Si", 0.6662, 0.8324, 0.5666], ["Si", 0.4966, 0.0012, 0.5662], ["Si", 0.6663, 0.33, 0.5669], ["Si", 0.8349, 0.6598, 0.5677], ["Si", 0.8292, 0.1605, 0.5672], ["C", 0.1641, 0.663, 0.5539], ["C", 0.33, 0.9993, 0.5533], ["C", 0.1656, 0.1678, 0.5534], ["C", 0.3345, 0.4994, 0.5527], ["C", 0.5013, 0.8348, 0.5525], ["C", 0.5007, 0.3321, 0.5523], ["C", 0.6698, 0.667, 0.5532], ["C", 0.832, 0.9966, 0.5533], ["C", 0.665, 0.1645, 0.5531], ["C", 0.8335, 0.4963, 0.5533], ["C", 0.999, 0.8309, 0.5544], ["C", 0.9993, 0.3292, 0.5539], ["Si", 0.1653, 0.6664, 0.5137], ["Si", 0.3318, 0.0001, 0.5146], ["Si", 0.1649, 0.1658, 0.5147], ["Si", 0.3325, 0.4987, 0.5124], ["Si", 0.5012, 0.8351, 0.5132], ["Si", 0.5006, 0.3325, 0.5132], ["Si", 0.6689, 0.6676, 0.5135], ["Si", 0.8336, 0.9997, 0.5147], ["Si", 0.6668, 0.1668, 0.5145], ["Si", 0.8337, 0.4988, 0.5146], ["Si", 0.0003, 0.8334, 0.5152], ["Si", 0.9986, 0.3311, 0.5149], ["C", 0.1667, 0.5, 0.5011], ["C", 0.3333, 0.8333, 0.5011], ["C", 0.1667, 1.0, 0.5011], ["C", 0.3333, 0.3333, 0.5011], ["C", 0.5, 0.6667, 0.5011], ["C", 0.5, 0.1667, 0.5011], ["C", 0.6667, 0.5, 0.5011], ["C", 0.8333, 0.8333, 0.5011], ["C", 0.6667, 1.0, 0.5011], ["C", 0.8333, 0.3333, 0.5011], ["C", 0.0, 0.6667, 0.5011], ["C", 0.0, 0.1667, 0.5011], ["Si", 0.1667, 0.5, 0.462], ["Si", 0.3333, 0.8333, 0.462], ["Si", 0.1667, 1.0, 0.462], ["Si", 0.3333, 0.3333, 0.462], ["Si", 0.5, 0.6667, 0.462], ["Si", 0.5, 0.1667, 0.462], ["Si", 0.6667, 0.5, 0.462], ["Si", 0.8333, 0.8333, 0.462], ["Si", 0.6667, 1.0, 0.462], ["Si", 0.8333, 0.3333, 0.462], ["Si", 0.0, 0.6667, 0.462], ["Si", 0.0, 0.1667, 0.462], ["C", 0.1667, 0.6667, 0.449], ["C", 0.3333, 0.0, 0.449], ["C", 0.1667, 0.1667, 0.449], ["C", 0.3333, 0.5, 0.449], ["C", 0.5, 0.8333, 0.449], ["C", 0.5, 0.3333, 0.449], ["C", 0.6667, 0.6667, 0.449], ["C", 0.8333, 0.0, 0.449], ["C", 0.6667, 0.1667, 0.449], ["C", 0.8333, 0.5, 0.449], ["C", 0.0, 0.8333, 0.449], ["C", 0.0, 0.3333, 0.449], ["Si", 0.1667, 0.6667, 0.41], ["Si", 0.3333, 0.0, 0.41], ["Si", 0.1667, 0.1667, 0.41], ["Si", 0.3333, 0.5, 0.41], ["Si", 0.5, 0.8333, 0.41], ["Si", 0.5, 0.3333, 0.41], ["Si", 0.6667, 0.6667, 0.41], ["Si", 0.8333, 0.0, 0.41], ["Si", 0.6667, 0.1667, 0.41], ["Si", 0.8333, 0.5, 0.41], ["Si", 0.0, 0.8333, 0.41], ["Si", 0.0, 0.3333, 0.41], ["C", 1.0, 0.5, 0.3971], ["C", 0.1667, 0.8333, 0.3971], ["C", 0.0, 0.0, 0.3971], ["C", 0.1667, 0.3333, 0.3971], ["C", 0.3333, 0.6667, 0.3971], ["C", 0.3333, 0.1667, 0.3971], ["C", 0.5, 0.5, 0.3971], ["C", 0.6667, 0.8333, 0.3971], ["C", 0.5, 1.0, 0.3971], ["C", 0.6667, 0.3333, 0.3971], ["C", 0.8333, 0.6667, 0.3971], ["C", 0.8333, 0.1667, 0.3971], ["Si", 1.0, 0.5, 0.358], ["Si", 0.1667, 0.8333, 0.358], ["Si", 0.0, 0.0, 0.358], ["Si", 0.1667, 0.3333, 0.358], ["Si", 0.3333, 0.6667, 0.358], ["Si", 0.3333, 0.1667, 0.358], ["Si", 0.5, 0.5, 0.358], ["Si", 0.6667, 0.8333, 0.358], ["Si", 0.5, 1.0, 0.358], ["Si", 0.6667, 0.3333, 0.358], ["Si", 0.8333, 0.6667, 0.358], ["Si", 0.8333, 0.1667, 0.358], ["C", 0.1667, 0.6667, 0.345], ["C", 0.3333, 0.0, 0.345], ["C", 0.1667, 0.1667, 0.345], ["C", 0.3333, 0.5, 0.345], ["C", 0.5, 0.8333, 0.345], ["C", 0.5, 0.3333, 0.345], ["C", 0.6667, 0.6667, 0.345], ["C", 0.8333, 0.0, 0.345], ["C", 0.6667, 0.1667, 0.345], ["C", 0.8333, 0.5, 0.345], ["C", 0.0, 0.8333, 0.345], ["C", 0.0, 0.3333, 0.345], ["H", 0.1667, 0.6667, 0.3229], ["H", 0.3333, 0.0, 0.3229], ["H", 0.1667, 0.1667, 0.3229], ["H", 0.3333, 0.5, 0.3229], ["H", 0.5, 0.8333, 0.3229], ["H", 0.5, 0.3333, 0.3229], ["H", 0.6667, 0.6667, 0.3229], ["H", 0.8333, 0.0, 0.3229], ["H", 0.6667, 0.1667, 0.3229], ["H", 0.8333, 0.5, 0.3229], ["H", 0.0, 0.8333, 0.3229], ["H", 0.0, 0.3333, 0.3229], ["Si", 0.9976, 0.5092, 1.0], ["Si", 0.1698, 0.8359, 0.0102], ["Si", 0.0034, 0.0035, 0.9986], ["Si", 0.1663, 0.3374, 0.9987], ["Si", 0.3291, 0.6656, 0.9992], ["Si", 0.3381, 0.1715, 0.9998], ["Si", 0.4964, 0.4992, 0.999], ["Si", 0.6664, 0.8325, 0.9999], ["Si", 0.4996, 0.9984, 0.9995], ["Si", 0.6668, 0.3354, 0.9987], ["Si", 0.8291, 0.6656, 0.0004], ["Si", 0.8325, 0.1673, 0.9983], ["C", 0.1663, 0.6676, 0.0146], ["C", 0.336, 0.0036, 0.0138], ["C", 0.1679, 0.1694, 0.012], ["C", 0.3315, 0.5011, 0.0127], ["C", 0.4988, 0.8323, 0.0126], ["C", 0.5016, 0.3358, 0.0131], ["C", 0.6648, 0.6664, 0.0131], ["C", 0.8356, 0.0014, 0.0119], ["C", 0.6661, 0.1668, 0.0121], ["C", 0.8308, 0.5015, 0.0133], ["C", 0.0002, 0.835, 0.0129], ["C", 0.9985, 0.3379, 0.0116], ["Si", 0.1667, 0.6655, 0.0533], ["Si", 0.335, 0.0016, 0.0531], ["Si", 0.1668, 0.168, 0.0513], ["Si", 0.3334, 0.5001, 0.0514], ["Si", 0.5003, 0.8328, 0.0515], ["Si", 0.5004, 0.3343, 0.0516], ["Si", 0.6653, 0.6656, 0.0517], ["Si", 0.834, 0.0009, 0.0512], ["Si", 0.6671, 0.1666, 0.0512], ["Si", 0.8317, 0.4991, 0.0518], ["Si", 0.999, 0.8336, 0.0529], ["Si", 0.9991, 0.3339, 0.0511], ["C", 0.1667, 0.5, 0.0649], ["C", 0.3333, 0.8333, 0.0649], ["C", 0.1667, 1.0, 0.0649], ["C", 0.3333, 0.3333, 0.0649], ["C", 0.5, 0.6667, 0.0649], ["C", 0.5, 0.1667, 0.0649], ["C", 0.6667, 0.5, 0.0649], ["C", 0.8333, 0.8333, 0.0649], ["C", 0.6667, 1.0, 0.0649], ["C", 0.8333, 0.3333, 0.0649], ["C", 0.0, 0.6667, 0.0649], ["C", 0.0, 0.1667, 0.0649], ["Si", 0.1667, 0.5, 0.104], ["Si", 0.3333, 0.8333, 0.104], ["Si", 0.1667, 1.0, 0.104], ["Si", 0.3333, 0.3333, 0.104], ["Si", 0.5, 0.6667, 0.104], ["Si", 0.5, 0.1667, 0.104], ["Si", 0.6667, 0.5, 0.104], ["Si", 0.8333, 0.8333, 0.104], ["Si", 0.6667, 1.0, 0.104], ["Si", 0.8333, 0.3333, 0.104], ["Si", 0.0, 0.6667, 0.104], ["Si", 0.0, 0.1667, 0.104], ["C", 0.1667, 0.6667, 0.117], ["C", 0.3333, 0.0, 0.117], ["C", 0.1667, 0.1667, 0.117], ["C", 0.3333, 0.5, 0.117], ["C", 0.5, 0.8333, 0.117], ["C", 0.5, 0.3333, 0.117], ["C", 0.6667, 0.6667, 0.117], ["C", 0.8333, 0.0, 0.117], ["C", 0.6667, 0.1667, 0.117], ["C", 0.8333, 0.5, 0.117], ["C", 0.0, 0.8333, 0.117], ["C", 0.0, 0.3333, 0.117], ["Si", 0.1667, 0.6667, 0.156], ["Si", 0.3333, 0.0, 0.156], ["Si", 0.1667, 0.1667, 0.156], ["Si", 0.3333, 0.5, 0.156], ["Si", 0.5, 0.8333, 0.156], ["Si", 0.5, 0.3333, 0.156], ["Si", 0.6667, 0.6667, 0.156], ["Si", 0.8333, 0.0, 0.156], ["Si", 0.6667, 0.1667, 0.156], ["Si", 0.8333, 0.5, 0.156], ["Si", 0.0, 0.8333, 0.156], ["Si", 0.0, 0.3333, 0.156], ["C", 1.0, 0.5, 0.1689], ["C", 0.1667, 0.8333, 0.1689], ["C", 0.0, 0.0, 0.1689], ["C", 0.1667, 0.3333, 0.1689], ["C", 0.3333, 0.6667, 0.1689], ["C", 0.3333, 0.1667, 0.1689], ["C", 0.5, 0.5, 0.1689], ["C", 0.6667, 0.8333, 0.1689], ["C", 0.5, 1.0, 0.1689], ["C", 0.6667, 0.3333, 0.1689], ["C", 0.8333, 0.6667, 0.1689], ["C", 0.8333, 0.1667, 0.1689], ["Si", 1.0, 0.5, 0.208], ["Si", 0.1667, 0.8333, 0.208], ["Si", 0.0, 0.0, 0.208], ["Si", 0.1667, 0.3333, 0.208], ["Si", 0.3333, 0.6667, 0.208], ["Si", 0.3333, 0.1667, 0.208], ["Si", 0.5, 0.5, 0.208], ["Si", 0.6667, 0.8333, 0.208], ["Si", 0.5, 1.0, 0.208], ["Si", 0.6667, 0.3333, 0.208], ["Si", 0.8333, 0.6667, 0.208], ["Si", 0.8333, 0.1667, 0.208], ["C", 0.1667, 0.6667, 0.221], ["C", 0.3333, 0.0, 0.221], ["C", 0.1667, 0.1667, 0.221], ["C", 0.3333, 0.5, 0.221], ["C", 0.5, 0.8333, 0.221], ["C", 0.5, 0.3333, 0.221], ["C", 0.6667, 0.6667, 0.221], ["C", 0.8333, 0.0, 0.221], ["C", 0.6667, 0.1667, 0.221], ["C", 0.8333, 0.5, 0.221], ["C", 0.0, 0.8333, 0.221], ["C", 0.0, 0.3333, 0.221], ["H", 0.1667, 0.6667, 0.2431], ["H", 0.3333, 0.0, 0.2431], ["H", 0.1667, 0.1667, 0.2431], ["H", 0.3333, 0.5, 0.2431], ["H", 0.5, 0.8333, 0.2431], ["H", 0.5, 0.3333, 0.2431], ["H", 0.6667, 0.6667, 0.2431], ["H", 0.8333, 0.0, 0.2431], ["H", 0.6667, 0.1667, 0.2431], ["H", 0.8333, 0.5, 0.2431], ["H", 0.0, 0.8333, 0.2431], ["H", 0.0, 0.3333, 0.2431], ["Ca", 0.1988, 0.1838, 0.9396], ["La", 0.4664, 0.2462, 0.6933], ["O", 0.6117, 0.4693, 0.6596], ["O", 0.4663, 0.4164, 0.8017], ["O", 0.6664, 0.8295, 0.9663], ["O", 0.3665, 0.6588, 0.714], ["O", 0.8211, 0.6433, 0.6009], ["Ca", 0.6294, 0.3418, 0.8095], ["O", 0.0137, 0.9925, 0.9646], ["O", 0.8066, 0.1043, 0.7658], ["O", 0.5328, 0.807, 0.827], ["O", 0.4838, 0.9896, 0.9664], ["O", 0.9864, 0.4262, 0.8902], ["O", 0.7293, 0.8553, 0.6605], ["O", 0.0403, 0.7273, 0.7507], ["O", 0.6549, 0.3269, 0.5998], ["O", 0.0044, 0.432, 0.727], ["O", 0.6683, 0.628, 0.7273], ["La", 0.5628, 0.6383, 0.6829], ["Ca", 0.7575, 0.0082, 0.812], ["O", 0.422, 0.2222, 0.75], ["La", 0.9778, 0.3373, 0.7782], ["La", 0.0084, 0.2393, 0.8662], ["O", 0.6735, 0.3408, 0.9653], ["O", 0.6394, 0.9818, 0.7166], ["Ca", 0.3212, 0.0148, 0.6265], ["O", 0.3025, 0.6632, 0.9665], ["La", 0.9968, 0.3725, 0.9374], ["O", 0.0542, 0.513, 0.6568], ["O", 0.1862, 0.9837, 0.7999], ["O", 0.7967, 0.0366, 0.8592], ["O", 0.2952, 0.0053, 0.7051], ["La", 0.0763, 0.8046, 0.9464], ["La", 0.8358, 0.5266, 0.7327], ["La", 0.9676, 0.7157, 0.8044], ["O", 0.1947, 0.1802, 0.855], ["O", 0.3504, 0.5424, 0.6525], ["O", 0.6573, 0.4073, 0.9049], ["O", 0.3495, 0.1635, 0.9669], ["Ca", 0.4103, 0.8775, 0.6993], ["Ca", 0.3718, 0.3567, 0.6309], ["O", 0.3934, 0.8687, 0.6523], ["O", 0.1938, 0.3664, 0.6007], ["La", 0.1821, 0.964, 0.8729], ["La", 0.6358, 0.9853, 0.6342], ["La", 0.815, 0.9801, 0.9305], ["La", 0.1874, 0.4489, 0.6923], ["La", 0.6624, 0.583, 0.9326], ["O", 0.3675, 0.386, 0.7048], ["La", 0.8271, 0.1913, 0.6994], ["La", 0.8678, 0.551, 0.8758], ["Ca", 0.9959, 0.2833, 0.63], ["O", 0.2435, 0.004, 0.919], ["La", 0.2195, 0.6508, 0.7542], ["O", 0.6118, 0.7562, 0.9084], ["Ca", 0.6088, 0.6422, 0.8196], ["O", 0.7588, 0.5483, 0.8324], ["O", 0.4861, 0.9858, 0.5991], ["O", 0.3811, 0.9469, 0.8606], ["O", 0.9984, 0.4876, 0.601], ["O", 0.7948, 0.4188, 0.7749], ["La", 0.4388, 0.4453, 0.7522], ["O", 0.2995, 0.162, 0.6568], ["La", 0.7961, 0.4461, 0.6357], ["O", 0.372, 0.897, 0.7599], ["O", 0.7823, 0.8084, 0.7906], ["O", 0.8208, 0.1507, 0.6003], ["Ca", 0.1009, 0.062, 0.6837], ["O", 0.936, 0.7372, 0.9102], ["O", 0.6285, 0.0312, 0.9154], ["O", 0.0451, 0.7549, 0.8493], ["O", 0.5835, 0.1066, 0.804], ["O", 0.8415, 0.6828, 0.9671], ["O", 0.0069, 0.5449, 0.967], ["O", 0.6884, 0.29, 0.715], ["O", 0.752, 0.2191, 0.6552], ["La", 0.2253, 0.218, 0.8098], ["O", 0.1591, 0.3343, 0.9652], ["La", 0.5311, 0.1714, 0.9324], ["La", 0.1956, 0.9853, 0.7485], ["O", 0.3448, 0.1893, 0.5988], ["O", 0.0012, 0.004, 0.7261], ["O", 0.8365, 0.1647, 0.9644], ["La", 0.3607, 0.8828, 0.8143], ["Ca", 0.835, 0.8251, 0.6239], ["Ca", 0.4801, 0.8076, 0.9418], ["O", 0.6519, 0.8194, 0.5997], ["O", 0.2205, 0.4146, 0.7671], ["O", 0.0021, 0.006, 0.6011], ["O", 0.1699, 0.8185, 0.6013], ["La", 0.2342, 0.6485, 0.6284], ["O", 0.0204, 0.1812, 0.9129], ["O", 0.4917, 0.4961, 0.9658], ["O", 0.0314, 0.2175, 0.6727], ["La", 0.5886, 0.1187, 0.7558], ["La", 0.5677, 0.8947, 0.8739], ["La", 0.7794, 0.8848, 0.7452], ["O", 0.1474, 0.6445, 0.7985], ["O", 0.006, 0.2241, 0.8159]]}, "definitions": "The barrier for holes is the channel's valence edge less the insulator's, and that for electrons is the insulator's conduction edge less the channel's. By our own rule, the glass's valence edge passes over one filled level for every 20 anions, which in oxides usually puts it 0.2 to 0.7 eV under the highest, and with nitrogen can put it further. Its conduction edge passes over up to as many empty levels that are spread over fewer than ten atoms.", "run_times": ["r²SCAN and HSE06 on the channel's crystal (8 atoms): 8 s on 16 vCPUs (Intel Xeon).", "melt, quench and vibrations of the glass with PET-MAD, 6 runs (94 atoms): 1,163 to 2,725 s each on 4 vCPUs (AMD EPYC, Intel Xeon).", "r²SCAN relaxation of the glass in the DFT code, 6 runs (94 atoms): 136 to 873 s each on 16 vCPUs (AMD EPYC, Intel Xeon).", "levels of the glass in the DFT code, once with HSE06 and twice with dielectric-dependent PBE0, 6 runs (94 atoms): 455 to 808 s each on 16 vCPUs (AMD EPYC, Intel Xeon).", "melt and quench of the insulator on the channel with PET-MAD, 10 runs (267 atoms): 797 to 1,412 s each on 16 vCPUs (AMD EPYC, Intel Xeon).", "r²SCAN relaxation of the stack in the DFT code, 10 runs (363 atoms): 233 to 572 s each on 16 vCPUs (AMD EPYC, Intel Xeon)."]}